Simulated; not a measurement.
{"formula": "C6N3S2F4", "space_group": "C2/c", "property": "electric field gradients and quadrupole couplings", "method": {"name": "r²SCAN+rVV10", "program": "dft", "known_error": "In our tests on 74 crystals, 83 quadrupole couplings of various elements lay typically 10% from the measured ones, and within 25% four times in five, though small ones can be far off."}, "notes": ["The gradients are for atoms at rest. Vzz is the tensor's principal value of largest size. A coupling is the size of eQVzz/h, for the isotope's tabulated quadrupole moment Q (Stone, IAEA, INDC(NDS)-0833, 2021). A site's number counts its element's sites in the structure's order."], "caution": "Some of these results are doubtful; see the notes after them.", "structure": {"cell": {"a": 17.301, "b": 9.551, "c": 11.554, "beta": 127.46}, "sites": [["C", "8f", 0.0934, 0.1519, 0.4257], ["C", "8f", 0.0965, 0.0073, 0.4205], ["C", "8f", 0.1199, 0.3873, 0.3572], ["C", "8f", 0.1267, 0.2332, 0.3632], ["C", "8f", 0.1626, 0.0132, 0.3035], ["C", "8f", 0.1638, 0.1584, 0.3027], ["N", "8f", 0.1156, 0.4534, 0.252], ["N", "8f", 0.1176, 0.4538, 0.4567], ["N", "8f", 0.1296, 0.0612, 0.8604], ["S", "8f", 0.1086, 0.3776, 0.7551], ["S", "8f", 0.1096, 0.3772, 0.9397], ["F", "8f", 0.0537, 0.209, 0.4828], ["F", "8f", 0.0611, 0.0689, 0.9747], ["F", "8f", 0.1971, 0.0558, 0.7443], ["F", "8f", 0.2021, 0.2218, 0.2466]], "relaxed_in": "r²SCAN+rVV10", "starting_structure": "a measured one from the Crystallography Open Database"}, "values": {"sites": {"C1": {"Vzz_1e21_V_per_m2": 3.72, "asymmetry": 0.59}, "C2": {"Vzz_1e21_V_per_m2": 3.09, "asymmetry": 0.65}, "C3": {"Vzz_1e21_V_per_m2": -1.14, "asymmetry": 0.71}, "C4": {"Vzz_1e21_V_per_m2": 1.7, "asymmetry": 0.27}, "C5": {"Vzz_1e21_V_per_m2": 2.94, "asymmetry": 0.75}, "C6": {"Vzz_1e21_V_per_m2": 3.63, "asymmetry": 0.65}, "N1": {"Vzz_1e21_V_per_m2": 6.35, "asymmetry": 0.87, "Vzz_axis": "at 43° to its shortest bond (to C)", "isotope": "14N", "quadrupole_coupling_size_MHz": 3.14, "highest_NQR_line_MHz": 3.04}, "N2": {"Vzz_1e21_V_per_m2": 6.44, "asymmetry": 0.81, "Vzz_axis": "at 43° to its shortest bond (to C)", "isotope": "14N", "quadrupole_coupling_size_MHz": 3.18, "highest_NQR_line_MHz": 3.03}, "N3": {"Vzz_1e21_V_per_m2": -7.83, "asymmetry": 0.06, "Vzz_axis": "along b", "isotope": "14N", "quadrupole_coupling_size_MHz": 3.87, "highest_NQR_line_MHz": 2.97}, "S1": {"Vzz_1e21_V_per_m2": 20.4, "asymmetry": 0.7, "isotope": "33S", "quadrupole_coupling_size_MHz": 34.3, "highest_NQR_line_MHz": 18.5}, "S2": {"Vzz_1e21_V_per_m2": 20.4, "asymmetry": 0.73, "isotope": "33S", "quadrupole_coupling_size_MHz": 34.2, "highest_NQR_line_MHz": 18.6}, "F1": {"Vzz_1e21_V_per_m2": 29.0, "asymmetry": 0.2}, "F2": {"Vzz_1e21_V_per_m2": 27.5, "asymmetry": 0.19}, "F3": {"Vzz_1e21_V_per_m2": 27.6, "asymmetry": 0.2}, "F4": {"Vzz_1e21_V_per_m2": 28.8, "asymmetry": 0.2}}}, "ground_state": {"method": "r²SCAN+rVV10", "program": "dft", "energy_above_hull_meV_per_atom": 305, "magnetic_order": "none"}, "notes_on_the_results": {"notes": ["By Löwdin's projections, N1's p orbital along the axis of Vzz holds 1.09 electrons, and the two across it 1.44 each on average; N2's p orbital along the axis of Vzz holds 1.09 electrons, and the two across it 1.45 each on average; N3's p orbital along the axis of Vzz holds 1.57 electrons, and the two across it 1.17 each on average. These counts move charge from anions to cations, so they compare only between sites with like neighbours, and to about 0.03 electron. In our tests such counts followed large changes of a gradient, but not always those of about 10%.", "Where the asymmetry is near 1, Vzz's sign and axis say little.", "The remaining notes are on the crystal's structure and ground state.", "In our tests on crystals of molecules, so narrow a gap in r²SCAN+rVV10 was typically 25 to 40% narrower than HSE06's, which may itself be too narrow."]}, "run_times": {"this_property": ["r²SCAN+rVV10 single point with electric field gradients (60 atoms, 60 k-points): 39 s on 16 vCPUs (Intel Xeon).", "r²SCAN+rVV10 single point (60 atoms, 60 k-points): 55 s on 16 vCPUs (Intel Xeon).", "Together these used 25 vCPU-minutes."]}}